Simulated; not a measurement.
{"formula": "HgAl2Cl8", "space_group": "C2/c", "property": "refractive index and optical absorption", "method": {"name": "r²SCAN+rVV10 by independent particles, moved to HSE06's gap, without excitons, local fields, phonons or spin–orbit coupling", "program": "dft", "known_error": "In our tests on 54 crystals with direct gaps over 1.2 eV, it missed the refractive index measured below the gap by 3% on average, while Abbe numbers were about a quarter too high, and absorption near the edge was often only half the measured."}, "notes": ["Local fields would lower the index and the absorption most for light polarised perpendicular to its chains. If p, d or f levels of Hg form a band edge, spin–orbit coupling mixes them, which can brighten a weak or forbidden transition, though not one that parity forbids, and can shrink the spread between polarisations.", "The onsets share the error of HSE06's gap. In our tests on 150 semiconductors to which it gave 1 to 4 eV, HSE06 missed the measured gap by 0.3 eV on average, and was up to about 1 eV too narrow in ionic ones.", "The remaining notes are on the crystal's structure and ground state.", "The gap of a halide in r²SCAN+rVV10 is typically 25 to 35% too narrow, by our tests."], "caution": "The crystal's structure or ground state is in some doubt; see the notes after the results.", "values": {"refractive_index_at_long_wavelengths": 1.76, "electronic_permittivity": 3.11, "refractive_index_at_589_nm": 1.8, "refractive_index_at_589_nm_by_polarisation": {"nearly perpendicular to the bc plane": 1.78, "along b": 1.8, "at 4° from c": 1.81}, "birefringence_at_long_wavelengths": 0.023, "birefringence_at_589_nm": 0.028, "abbe_number": 29, "onset_of_direct_absorption_at_1_per_μm_eV": 4.2, "onset_above_band_gap_eV": 0.25, "onset_of_direct_absorption_at_10_per_μm_eV": 4.4, "direct_absorption_at_589_nm_per_μm": 0, "efficiency_of_an_ideal_solar_cell_0.5_μm_thick_by_direct_absorption_percent": 0.0}, "structure": {"cell": {"a": 17.164, "b": 7.723, "c": 11.791, "beta": 132.18}, "sites": [["Hg", "4e", 0, 0.0319, 0.25], ["Al", "8f", 0.0913, 0.2644, 0.0341], ["Cl", "8f", 0.07, 0.234, 0.6779], ["Cl", "8f", 0.0996, 0.2706, 0.2268], ["Cl", "8f", 0.1632, 0.4896, 0.0425], ["Cl", "8f", 0.166, 0.0297, 0.0423]], "relaxed_in": "r²SCAN+rVV10", "starting_structure": "a calculated one from the Alexandria database"}, "ground_state": {"method": "r²SCAN+rVV10", "program": "dft", "energy_above_hull_meV_per_atom": 31, "magnetic_order": "none"}, "notes_on_the_results": {"notes": ["Every transition is moved up by 0.89 eV, which makes the least direct gap 3.95 eV, as in HSE06. That is also its band gap.", "The transition across r²SCAN+rVV10's least direct gap, at Γ, is forbidden or nearly so: its Kane energy 2|p|²/m is under 0.01 eV. The first transition at that point whose mean Kane energy is 1 eV or more lies 0.31 eV higher.", "Some polarisation reaches 1 per μm at 4.18 eV, and at 4.31 eV all of them do, a spread of 0.13 eV. The first polarisation lies at 6° from c and the last along b, 90° apart.", "Up to 11 eV, the mean ε₂, smoothed by 0.1 eV, has peaks of 1.4 at 5.5 eV, 1.3 at 6.3 eV and 0.77 at 7.2 eV.", "The remaining notes are on the crystal's structure and ground state.", "The crystal's relaxation moved far from the starting structure."]}, "run_times": {"this_property": ["HSE06 single point with band energies (22 atoms, 16 k-points, bands at 4 k-points): 20 s on 16 vCPUs (AMD EPYC).", "r²SCAN+rVV10 single point with independent-particle optics (22 atoms, 36 k-points, 186 bands, k·p interpolation between the k-points): 34 s on 16 vCPUs (AMD EPYC).", "r²SCAN+rVV10 single point with independent-particle optics (22 atoms, 36 k-points, 1 k-point for the optics, 46 empty bands): 12 s on 16 vCPUs (AMD EPYC).", "Together these used 18 vCPU-minutes."]}}